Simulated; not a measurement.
{"material": "amorphous Si₈₉Ba₁₁ oxynitride with 75% N", "family": "silicate glasses and oxynitrides", "design": {"base": "Si", "second": "Ba", "second_percent": 11, "third": null, "third_percent": 0, "fourth": null, "fourth_percent": 0, "nitrogen": 75}, "nominal_atomic_percent": {"Ba": 4.63, "N": 43.42, "O": 14.47, "Si": 37.48}, "method": "One cell of this glass, which learned potentials quenched from the melt and DFT then relaxed. One cell's values scatter about the glass's. Springs kept the hot anions from pairing. So fast a quench leaves more disorder than a real glass has, and the composition may really crystallise or unmix. VASP then calculated the cells in r²SCAN+rVV10 at one k-point, without spin. A cell counts as relaxed if no force is over 0.15 eV/Å. A learned potential proposes how the ions follow a strain or a field, and directions in which it slides are pinned. That can leave one cell's modulus a fifth too high. The moduli are Voigt's averages, an upper bound. Neighbours are counted within 1.32 times the cation's usual distance to its three nearest anions, and their means are over the cations. The mean bond length averages each kind of bond's median. The formation energy is from the elements' crystals and molecules, whose runs had their own cutoff and k-meshes, with no correction. The electrons' responses are plain r²SCAN's. The spectrum is of independent electrons on a finer mesh, with the empty bands raised by HSE06's shift. Tauc's line is fitted where α is 30,000 to 200,000 per cm, and no gap is given where it ends well below the cells' lowest transitions. The index is at 633 nm, from ε∞ in a finite field, with that spectrum's dispersion.", "check_against_measurements": {"summary": "Against measurements on dense films and bulk glasses of oxides and oxynitrides, this method's mean error, and its root-mean-square error in a change, were: density 1% low and 5% (45 cases); Young's modulus 18% low and 21% (29 cases); index 1% high and 3% (34 cases); dielectric constant κ 3% low and 37% (76 cases); Tauc gap 13% low and 23% (31 cases, and 1 with no value). Over amorphous materials of all sorts, they were 1% high and 2% for 50 bond lengths, and 1% high and 13% for 53 coordination numbers. No formation energy or thermal conductivity was compared.", "properties": {"density": {"bar": "met", "least_change_taken_as_resolved": "12%"}, "Young's modulus": {"bar": "missed, with an error in a change of 21% (23% among films), against a bar of 11% and 64% for predicting no change", "least_change_taken_as_resolved": "26%"}, "refractive index": {"bar": "missed, with an error in a change of 4.1% among films, against a bar of 3.5% and 19% for predicting no change", "least_change_taken_as_resolved": "7%"}, "dielectric constant κ": {"bar": "missed, with an error in a change of 37% (45% among films), against a bar of 15% and 90% for predicting no change", "least_change_taken_as_resolved": "57%"}, "Tauc gap": {"bar": "missed, with an error in a change of 23%, against a bar of 9% and 39% for predicting no change", "least_change_taken_as_resolved": "26%"}, "mean bond length": {"bar": "missed, with an error in a change of 2.7% among films, against a bar of 2% and 22% for predicting no change", "least_change_taken_as_resolved": "4%"}, "mean coordination number": {"bar": "missed, with an error in a change of 13% (15% among films), against a bar of 10% and 69% for predicting no change", "least_change_taken_as_resolved": "17%"}}}, "atoms_in_the_cell": {"Ba": 5, "N": 44, "O": 15, "Si": 38}, "density_g_per_cm3": 3.336, "youngs_modulus_gpa": 154.527, "mean_coordination": 4.349, "mean_bond_length_angstrom": 1.932, "formation_energy_ev_per_atom": -1.538, "bulk_modulus_gpa": 96.056, "shear_modulus_gpa": 62.72, "failures": [], "structure_from_the_learned_potential": {"cubic_cell_side_angstrom": 10.909, "positions_angstrom": {"Ba": [[2.638, 0.552, 3.678], [1.172, 4.022, 5.102], [7.766, 9.107, 3.354], [9.481, 1.808, 6.993], [1.238, 7.462, 2.446]], "N": [[10.169, 9.076, 9.949], [2.725, 6.165, 4.283], [2.245, 0.22, 10.47], [6.687, 5.479, 9.161], [5.41, 3.246, 7.814], [7.384, 4.593, 6.426], [4.45, 10.013, 10.38], [7.681, 10.161, 10.676], [3.903, 8.03, 5.956], [3.051, 9.581, 1.92], [4.692, 6.989, 10.335], [0.734, 4.339, 0.381], [6.873, 8.648, 5.941], [5.638, 8.232, 8.132], [4.638, 4.495, 2.688], [4.135, 7.064, 2.19], [1.236, 6.871, 6.549], [7.237, 4.217, 3.527], [2.946, 8.013, 8.444], [7.595, 7.532, 10.09], [3.403, 0.986, 8.034], [7.503, 2.81, 9.001], [8.769, 4.637, 10.741], [6.024, 0.32, 7.67], [1.88, 8.15, 10.763], [6.554, 3.242, 0.877], [10.3, 6.78, 0.592], [0.024, 0.136, 4.465], [10.677, 0.809, 9.203], [5.698, 6.408, 4.482], [9.647, 8.724, 5.278], [1.758, 2.695, 9.417], [6.651, 5.92, 1.168], [5.096, 9.211, 3.912], [5.057, 1.65, 10.106], [5.821, 8.676, 1.345], [10.307, 4.583, 7.178], [9.127, 6.783, 6.995], [10.057, 4.179, 2.222], [2.372, 5.563, 9.431], [0.592, 9.529, 7.369], [8.262, 9.354, 7.979], [1.953, 3.21, 2.707], [6.389, 0.504, 1.362]], "O": [[4.359, 1.1, 5.39], [9.533, 2.473, 4.039], [9.406, 5.045, 4.704], [9.052, 0.3, 2.282], [4.932, 4.133, 5.435], [8.701, 1.835, 0.274], [4.241, 2.015, 1.843], [0.318, 7.127, 8.761], [0.477, 1.781, 0.893], [8.197, 0.389, 4.807], [4.472, 5.831, 7.409], [1.101, 1.906, 6.709], [2.885, 3.629, 7.097], [1.537, 8.786, 4.813], [3.325, 3.899, 0.399]], "Si": [[6.013, 1.91, 8.724], [5.422, 8.069, 5.059], [2.385, 7.4, 5.35], [2.839, 9.652, 0.267], [5.352, 7.057, 0.992], [6.083, 7.104, 9.288], [4.578, 0.764, 6.86], [8.976, 5.224, 6.303], [4.351, 4.255, 6.96], [2.998, 6.994, 9.873], [0.612, 3.242, 1.68], [5.524, 1.871, 0.86], [5.986, 10.018, 0.348], [10.78, 10.169, 8.768], [6.355, 4.841, 4.965], [0.121, 9.609, 5.345], [10.747, 6.191, 7.405], [8.09, 0.499, 0.954], [6.834, 4.2, 8.079], [2.174, 2.279, 7.804], [4.441, 8.795, 2.467], [8.976, 3.949, 3.537], [6.61, 9.532, 7.443], [4.224, 5.981, 3.503], [2.084, 4.204, 10.259], [0.954, 1.386, 10.266], [3.435, 3.473, 1.955], [10.187, 5.108, 0.707], [3.768, 0.543, 9.703], [9.444, 0.781, 3.924], [7.631, 5.888, 10.616], [4.225, 7.487, 7.484], [8.447, 8.971, 9.705], [8.592, 8.33, 6.48], [1.413, 8.068, 7.763], [0.195, 7.7, 10.396], [6.277, 4.462, 2.067], [7.918, 3.147, 10.675]]}}, "structure_relaxed_by_dft": {"cubic_cell_side_angstrom": 10.911, "positions_angstrom": {"Ba": [[2.627, 0.543, 3.677], [1.167, 4.029, 5.116], [7.738, 9.13, 3.343], [9.455, 1.783, 6.976], [1.272, 7.442, 2.432]], "N": [[10.175, 9.082, 9.949], [2.728, 6.154, 4.287], [2.237, 0.219, 10.461], [6.716, 5.485, 9.16], [5.408, 3.257, 7.819], [7.378, 4.594, 6.431], [4.45, 10.025, 10.381], [7.687, 10.164, 10.677], [3.902, 8.036, 5.952], [3.048, 9.578, 1.914], [4.697, 6.979, 10.326], [0.745, 4.355, 0.396], [6.872, 8.655, 5.937], [5.642, 8.236, 8.132], [4.649, 4.491, 2.687], [4.133, 7.058, 2.189], [1.235, 6.869, 6.554], [7.247, 4.231, 3.531], [2.944, 8.008, 8.444], [7.608, 7.54, 10.09], [3.4, 1.001, 8.031], [7.499, 2.81, 9.014], [8.784, 4.636, 10.738], [6.014, 0.324, 7.668], [1.877, 8.154, 10.756], [6.563, 3.241, 0.879], [10.292, 6.789, 0.597], [0.032, 0.132, 4.459], [10.669, 0.819, 9.209], [5.699, 6.409, 4.48], [9.642, 8.73, 5.27], [1.757, 2.699, 9.423], [6.659, 5.924, 1.168], [5.095, 9.211, 3.907], [5.048, 1.654, 10.117], [5.808, 8.677, 1.337], [10.304, 4.58, 7.207], [9.128, 6.785, 6.996], [10.064, 4.189, 2.232], [2.366, 5.565, 9.434], [0.577, 9.529, 7.367], [8.262, 9.36, 7.981], [1.961, 3.215, 2.723], [6.395, 0.502, 1.362]], "O": [[4.352, 1.095, 5.381], [9.549, 2.465, 4.036], [9.423, 5.018, 4.73], [9.062, 0.285, 2.28], [4.928, 4.135, 5.437], [8.708, 1.836, 0.283], [4.243, 2.009, 1.847], [0.313, 7.125, 8.768], [0.486, 1.79, 0.902], [8.199, 0.401, 4.808], [4.486, 5.838, 7.42], [1.093, 1.912, 6.703], [2.88, 3.636, 7.103], [1.534, 8.776, 4.81], [3.324, 3.898, 0.407]], "Si": [[6.002, 1.922, 8.733], [5.426, 8.071, 5.056], [2.389, 7.393, 5.351], [2.841, 9.657, 0.26], [5.351, 7.052, 0.987], [6.095, 7.102, 9.28], [4.566, 0.755, 6.853], [8.972, 5.216, 6.325], [4.349, 4.261, 6.967], [3.0, 6.995, 9.876], [0.624, 3.251, 1.69], [5.529, 1.87, 0.865], [5.986, 10.02, 0.345], [10.791, 10.183, 8.776], [6.354, 4.842, 4.971], [0.121, 9.607, 5.345], [10.748, 6.192, 7.407], [8.095, 0.495, 0.949], [6.835, 4.201, 8.09], [2.164, 2.284, 7.808], [4.437, 8.795, 2.462], [8.984, 3.944, 3.544], [6.609, 9.537, 7.446], [4.229, 5.973, 3.502], [2.087, 4.204, 10.264], [0.948, 1.392, 10.271], [3.443, 3.468, 1.963], [10.194, 5.113, 0.714], [3.764, 0.549, 9.701], [9.455, 0.773, 3.916], [7.651, 5.894, 10.62], [4.225, 7.497, 7.481], [8.455, 8.98, 9.706], [8.59, 8.333, 6.478], [1.411, 8.074, 7.764], [0.192, 7.71, 10.401], [6.29, 4.465, 2.065], [7.926, 3.148, 10.681]]}}, "run_times": ["melt and quench on the learned potential PET-MAD-S 1.6 (with VASP's single points, to correct its pressure), 6 runs (100 to 102 atoms): 3,516 to 5,171 s each on 4 vCPUs (AMD EPYC, Intel Xeon).", "r²SCAN+rVV10 relaxation in VASP, 6 runs (100 to 102 atoms): 216 to 1,214 s each on 16 vCPUs (AMD EPYC, Intel Xeon).", "r²SCAN response to a field in VASP, 4 runs (100 to 102 atoms): 518 to 719 s each on 16 vCPUs (AMD EPYC, Intel Xeon).", "r²SCAN+rVV10 force constants in VASP, 4 runs (100 to 102 atoms): 513 to 647 s each on 16 vCPUs (AMD EPYC, Intel Xeon).", "r²SCAN+rVV10 elastic constants in VASP, 6 runs (100 to 102 atoms): 502 to 911 s each on 16 vCPUs (AMD EPYC, Intel Xeon).", "HSE06 levels in VASP, 4 runs (100 to 102 atoms): 113 to 181 s each on 16 vCPUs (AMD EPYC, Intel Xeon).", "r²SCAN optical spectrum in VASP, 4 runs (100 to 102 atoms): 324 to 770 s each on 16 vCPUs (AMD EPYC, Intel Xeon)."]}